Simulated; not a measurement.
{"formula": "Fe7O8", "space_group": "P-1", "property": "Bader charges", "method": {"name": "r²SCAN+U (U = 2.5 eV on Fe), with Bader's analysis of the density", "program": "our DFT code", "known_error": "In our tests on over 100 crystals, our DFT code's and VASP's mean charges of an element differed by 0.01 e in the median, and by about 0.3 e at most, in perchlorates, where our DFT code's match a calculation with all the electrons."}, "notes": ["Sites are numbered by element in the order of the structure's list, and are given only where an element's atoms differ by 0.05 e or more.", "A Bader charge is not an oxidation state: in a salt it's usually smaller, and in an alloy it also counts how the atoms share the space.", "Our own script averages the atoms' charges, and gives any maximum of the density on a bond between two like atoms of a non-metal or metalloid to those atoms.", "The remaining notes are on the crystal's structure and ground state.", "In our tests on oxides, the gap in r²SCAN with a U missed measured ones by 0.5 eV on average, and was about as often too wide as too narrow.", "r²SCAN+U can choose the wrong magnetic order, or give one to a crystal that really has none."], "caution": "The crystal's structure or ground state is in some doubt; see the notes after the results.", "structure": {"cell": {"a": 6.045, "b": 6.045, "c": 10.505, "alpha": 74.01, "beta": 73.46, "gamma": 60.71}, "sites": [["Fe", "1a", 0, 0, 0], ["Fe", "1b", 0, 0, 0.5], ["Fe", "1c", 0, 0.5, 0], ["Fe", "1d", 0.5, 0, 0], ["Fe", "1e", 0.5, 0.5, 0], ["Fe", "1f", 0.5, 0, 0.5], ["Fe", "1g", 0, 0.5, 0.5], ["Fe", "1h", 0.5, 0.5, 0.5], ["Fe", "2i", 0.2408, 0.2589, 0.2512], ["Fe", "2i", 0.251, 0.7552, 0.7514], ["Fe", "2i", 0.254, 0.752, 0.2505], ["O", "2i", 0.1161, 0.1486, 0.1183], ["O", "2i", 0.1229, 0.6558, 0.6218], ["O", "2i", 0.1305, 0.1276, 0.6073], ["O", "2i", 0.1417, 0.6378, 0.1151], ["O", "2i", 0.3516, 0.8814, 0.3812], ["O", "2i", 0.3666, 0.3745, 0.893], ["O", "2i", 0.3819, 0.3577, 0.3821], ["O", "2i", 0.3988, 0.8351, 0.8742]], "relaxed_in": "r²SCAN+U (U = 2.5 eV on Fe)", "starting_structure": "a calculated one from the Materials Project"}, "values": {"mean_charges_e": {"Fe": 1.57, "O": -1.37}, "charges_of_unlike_sites_e": {"Fe1": 1.44, "Fe2": 1.87, "Fe3": 1.86, "Fe4": 1.45, "Fe5": 1.87, "Fe6": 1.85, "Fe7": 1.44, "Fe8": 1.47, "Fe9": 1.44, "Fe10": 1.46, "Fe11": 1.44, "O1": -1.4, "O2": -1.38, "O3": -1.35, "O4": -1.36, "O5": -1.36, "O6": -1.35, "O7": -1.4, "O8": -1.37}, "mean_basin_volumes_Å3": {"Fe": 8.7, "O": 12.1}}, "ground_state": {"method": "r²SCAN+U", "program": "our DFT code", "energy_above_hull_meV_per_atom": 69, "magnetic_order": "ferrimagnetic"}, "notes_on_the_results": {"notes": ["The remaining notes are on the crystal's structure and ground state.", "The lowest calculated mixture of competing phases rests on the fitted energy of Fe, with which that metal's compounds are usually off by 0.1 eV for each of its atoms, and seldom by over 0.3. Alloys and other metal-rich compounds of Fe are left out in r²SCAN+U, and one of them might lower the mixture."]}, "run_times": {"this_property": ["Our DFT code, r²SCAN+U single point with Bader charges (30 atoms, 108 k-points, spin-polarised): 2.0 min on 16 vCPUs (AMD EPYC)."]}}